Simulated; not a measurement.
{"formula": "Rb2PbNiBr6", "space_group": "Fm-3m", "property": "magnetic ground state among collinear orders", "method": {"name": "r²SCAN+U+rVV10 (U = 2.4 eV on Ni)", "program": "dft", "known_error": "On oxides and halides with a U in our tests, it told rightly whether a magnet has a net moment or is an antiferromagnet in 158 of 184, missed measured ordered moments by 0.3 μB on average, and gave an order to 10 of 11 that really have none. Its competing phases and elements may have used any of our builds. Put on one zero, their energies agreed within 0.13 meV per atom in nine of ten, but about one magnetic run in fifty ended in another state."}, "notes": ["The moments are spins alone, and a site's is that within a sphere whose radius is about 0.4 of its atom's shortest bond.", "The values with spin–orbit coupling rest on a further run, with no atom moved and the spins started along c. All the others leave it out.", "In our tests on five chlorides and bromides, the gap in r²SCAN with a U was up to 1.5 eV too narrow.", "With spin–orbit coupling a gap in r²SCAN+U+rVV10 is usually too narrow, so it needn't be nearer the real one than the gap without."], "caution": "Some of these results are doubtful; see the notes after them.", "structure": {"cell": {"a": 10.945}, "sites": [["Rb", "8c", 0.25, 0.25, 0.25], ["Pb", "4a", 0, 0, 0], ["Ni", "4b", 0.5, 0.5, 0.5], ["Br", "24e", 0.2673, 0, 0]], "relaxed_in": "r²SCAN+U+rVV10 (U = 2.4 eV on Ni)", "starting_structure": "a calculated one from the Open Quantum Materials Database"}, "values": {"magnetic_order": "antiferromagnetic", "kind_of_order_is_decided_in_this_method": true, "net_moment_μB_per_formula_unit": 0.0, "site_moments_μB": {"Ni": [1.6, -1.6]}, "with_spin_orbit": {"sizes_of_spin_moments_μB": {"Ni": 1.59}}, "without_it_on_the_same_k_points": {"sizes_of_spin_moments_μB": {"Ni": 1.6}}, "list_of_orders": [{"order": "the ground state's order (spins opposed in half of the Ni–Ni pairs at 7.74 Å)", "energy_meV_per_magnetic_atom": -24}, {"order": "spins opposed in 2/3 of the Ni–Ni pairs at 7.74 Å", "energy_meV_per_magnetic_atom": -3.8}, {"order": "parallel spins", "energy_meV_per_magnetic_atom": 0}, {"order": "no moments", "energy_meV_per_magnetic_atom": 1558}]}, "ground_state": {"method": "r²SCAN+U+rVV10", "program": "dft", "energy_above_hull_meV_per_atom": 58}, "notes_on_the_results": {"notes": ["By their coarse meshes of k-points, the list's energies can be several meV off.", "Spins are opposed in half of the Ni–Ni pairs at 7.74 Å and in all at 10.94 Å. The spins form alternating (111) layers, 6.3 Å apart. With its spins parallel, the net moment is 2.00 μB per formula unit, which counts the spin outside the spheres too.", "This is the lowest state found from four collinear starts. The list's distances and energies, per Ni, are from rougher runs with fewer k-points, on the structure relaxed from parallel spins. With the two compared states relaxed and with the full k-points, this state lies 25 meV per Ni below parallel spins. In the list, the state at +1558 is a metal."]}}